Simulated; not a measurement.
{"formula": "Lu5Os2O12", "space_group": "C2/m", "property": "refractive index and optical absorption", "method": {"name": "r²SCAN by independent particles, moved to HSE06's gap, without excitons, local fields, phonons or spin–orbit coupling", "program": "dft", "known_error": "We have no test on magnets, and in our tests on 54 other crystals with direct gaps over 1.2 eV, it missed the refractive index measured below the gap by 3% on average."}, "notes": ["Spin–orbit coupling, which is left out, may change the gap and this spectrum.", "r²SCAN puts lutetium's filled 4f level too high, so it may form the valence top here or mix into it, where a real crystal's doesn't.", "The onsets share the error of HSE06's gap. In our one test on a magnet of a 4d or 5d metal HSE06's gap was about 2 eV wider than the measured one, and in 44 magnetic insulators of 3d metals it missed by 0.7 eV on average.", "The remaining notes are on the crystal's structure and ground state.", "The magnetic orders were compared without spin–orbit coupling, which is strong on Os, and can change which is lowest.", "r²SCAN can choose the wrong magnetic order, or give one to a crystal that really has none."], "caution": "Some of these results are doubtful; see the notes after them.", "values": {"refractive_index_at_long_wavelengths": 2.35, "electronic_permittivity": 5.51, "refractive_index_at_589_nm": 2.24, "refractive_index_at_589_nm_by_polarisation": {"at 21° from b": 2.27, "at 3° from c": 2.37, "at 26° from a": 2.5}, "birefringence_at_long_wavelengths": 0.447, "birefringence_at_589_nm": 0.226, "abbe_number": null, "onset_of_direct_absorption_at_1_per_μm_eV": 1.49, "onset_above_band_gap_eV": 0.02, "onset_of_direct_absorption_at_10_per_μm_eV": 1.93, "direct_absorption_at_589_nm_per_μm": 19, "efficiency_of_an_ideal_solar_cell_0.5_μm_thick_by_direct_absorption_percent": 26.1}, "structure": {"cell": {"a": 12.229, "b": 5.568, "c": 7.308, "beta": 107.65}, "sites": [["Lu", "2a", 0, 0, 0], ["Lu", "4i", 0.3, 0, 0.14], ["Lu", "4i", 0.3117, 0, 0.6737], ["Os", "4h", 0, 0.2208, 0.5], ["O", "4i", 0.0026, 0, 0.2934], ["O", "4i", 0.4993, 0, 0.3207], ["O", "8j", 0.1524, 0.2522, 0.0714], ["O", "8j", 0.1677, 0.2525, 0.5882]], "relaxed_in": "r²SCAN", "starting_structure": "a guess, made by putting other elements into another crystal's structure, and relaxing or resizing it with learned potentials"}, "ground_state": {"method": "r²SCAN", "program": "dft", "energy_above_hull_meV_per_atom": 0, "magnetic_order": "antiferromagnetic"}, "notes_on_the_results": {"notes": ["Every transition is moved up by 0.89 eV, which makes the least direct gap 1.47 eV, as in HSE06. That is also its band gap.", "The transition across r²SCAN's least direct gap is forbidden or nearly so: its Kane energy 2|p|²/m is under 0.01 eV. No transition at that point up to 3.0 eV higher has a mean Kane energy of 1 eV.", "Some polarisation reaches 1 per μm at 1.47 eV, and at 2.04 eV all of them do, a spread of 0.58 eV. The first polarisation lies at 17° from a and the last nearly perpendicular to the ab plane, 89° apart. In between, the strongest absorption falls back to 1.4 per μm, at 1.77 eV.", "Up to 8 eV, the mean ε₂, smoothed by 0.1 eV, has peaks of 4.4 at 2.0 eV, 3.2 at 3.9 eV and 3.3 at 4.8 eV.", "Light of 589 nm lies above the direct gap, so the index there is the real part of a complex one, which we haven't tested and which can change fast with the wavelength. The mean index doesn't rise from 656 nm to 486, where it is 3.04 and 2.03, so it has no Abbe number.", "Sunlight (AM1.5G) offers 30.3 mA/cm² above the band gap of 1.47 eV, of which a film 500 nm thick on a mirror, with no reflection at its front, absorbs 24.4. With only the radiative loss of a perfect absorber with that gap, a film's efficiency would be 26.1%. That is as uncertain as the absorption near the edge.", "The shift exceeds the gap that it corrects, so the strength of the absorption near the edge is uncertain. Where that absorption is strong, the index is uncertain too, even at long wavelengths. In a magnet one shift for all transitions is crude, and those within an ion's own shell, which colour many such crystals, are missing. If p, d or f levels of Os form a band edge, spin–orbit coupling mixes them, which can brighten a weak or forbidden transition, though not one that parity forbids, and can shrink the spread between polarisations.", "HSE06 can hold up moments and open a false gap in a compound of a 4d or 5d metal that is really a metal, as many ruthenates and molybdates are.", "The remaining notes are on the crystal's structure and ground state.", "The ground state's band edges weren't searched for again with spin–orbit coupling, so its gap with that may be too wide.", "Without a U, the gap in r²SCAN of a compound with moments on an open d shell can be several times too narrow."]}, "run_times": {"this_property": ["HSE06 single point with band energies (38 atoms, 18 k-points, bands at 9 k-points, spin-polarised): 2.4 min on 32 vCPUs (Intel Xeon).", "r²SCAN single point with independent-particle optics (38 atoms, 120 k-points, 405 bands, k·p interpolation between the k-points, spin-polarised): 9.5 min on 16 vCPUs (Intel Xeon).", "r²SCAN single point with independent-particle optics (38 atoms, 120 k-points, 1 k-point for the optics, 118 empty bands, spin-polarised): 2.1 min on 16 vCPUs (AMD EPYC).", "Together these used 4.4 vCPU-hours."]}}